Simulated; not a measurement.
{"formula": "Ca2Ag3Zn4", "space_group": "Fmmm", "property": "plasma frequency and Fermi velocity", "method": {"name": "r²SCAN", "program": "The DFT code and BoltzTraP2 26.3.1", "known_error": "In our tests on 28 metals, its plasma frequencies missed the measured ones by 13% in the median and were mostly too high, most of all in the magnets Fe and FeSn, at 1.7 and 2.6 times the measured."}, "notes": ["BoltzTraP2 interpolated the bands from 10978 irreducible k-points. The sums over the Fermi surface are at 300 K, without spin–orbit coupling. The plasma frequency is Drude's, unscreened. All electrons are taken to have one mean free path λ, which isn't calculated. Correlations that make electrons heavier are left out."], "values": {"plasma_frequency_eV": 5.23, "rms_fermi_velocity_1e5_m_per_s": 7.06, "resistivity_times_mean_free_path_1e-16_ohm_m2": 13.8, "lowest_plasma_frequency_eV": 5.13, "highest_plasma_frequency_eV": 5.32, "resistivity_times_mean_free_path_along_best_axis_1e-16_ohm_m2": 13.5, "resistivity_times_mean_free_path_along_worst_axis_1e-16_ohm_m2": 14.4}, "structure": {"cell": {"a": 5.402, "b": 9.749, "c": 13.507}, "sites": [["Ca", "8i", 0, 0, 0.3616], ["Ag", "4a", 0, 0, 0], ["Ag", "8e", 0.25, 0.25, 0], ["Zn", "16m", 0, 0.1759, 0.1687]], "relaxed_in": "r²SCAN", "starting_structure": "a calculated one from the Alexandria database"}, "ground_state": {"method": "r²SCAN", "program": "dft", "energy_above_hull_meV_per_atom": 96, "magnetic_order": "none"}, "notes_on_the_results": {"notes": ["The plasma frequency is 5.32 eV along c, 5.24 along a and 5.13 along b, with a root mean square of 5.23. On their own k-mesh, these sums have 0.42 states per eV and atom at the Fermi level.", "The resistivity times λ is 13.5 × 10⁻¹⁶ Ω m² along b, 13.6 along c and 14.4 along a, with a harmonic mean of 13.8."]}, "run_times": {"this_property": ["r²SCAN single point with band energies (9 atoms, 240 k-points, bands at 90 k-points): 55 s on 4 vCPUs (Intel Xeon).", "r²SCAN single point with band energies, 18 runs (9 atoms, 240 k-points): from 11 s (bands at 218 k-points) to 81 s (bands at 1,491 k-points) on 16 vCPUs, summing to 7.9 min.", "BoltzTraP2, band interpolation and Boltzmann transport, 4 runs (9 atoms, 5 bands): from 10 s (90 irreducible k-points) to 23 s (1,491 irreducible k-points) on 4 vCPUs (AMD EPYC), summing to 61 s.", "BoltzTraP2, band interpolation and Boltzmann transport, 2 runs (9 atoms, 5 bands): 63 s (4,163 irreducible k-points) and 6.6 min (10,978 irreducible k-points) on 32 vCPUs (Intel Xeon).", "Together these used 6.3 vCPU-hours."]}}